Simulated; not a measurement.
{"formula": "MnMo2Cl10", "space_group": "P-1", "property": "relaxed structure and formation energy", "method": {"name": "r²SCAN+U+rVV10 (U = 1.7 eV on Mn and 2.7 eV on Mo)", "program": "dft", "known_error": "On oxides and halides with a U in our tests, it missed measured formation enthalpies by 0.03 eV per atom and volumes by 2% on average. Its competing phases and elements may have used any of our builds. Put on one zero, their energies agreed within 0.13 meV per atom in nine of ten, but about one magnetic run in fifty ended in another state."}, "notes": ["A learned potential took the relaxation's first steps, and DFT finished it. No distortion of lower symmetry was looked for, except any that an order of spins or orbitals brings, so the crystal may be unstable against one.", "The hull is built from a list of measured and predicted phases of these elements, in the same method. Most of those were relaxed by a learned potential and then loosely by DFT, which in a few left the potential's cell as it was.", "The energies of the metals with a U, and of O₂, F₂ and Cl₂, each have a shift that is fitted to measured formation enthalpies.", "A label such as Mn1 counts that element's sites, in the structure's order.", "The formation energy is relative to Mn's fitted energy, Mo's fitted energy and Cl₂'s fitted energy.", "r²SCAN+U+rVV10 can choose the wrong magnetic order, or give one to a crystal that really has none.", "With a U, an order of the d orbitals can distort a crystal far more than it really does."], "caution": "Some of these results are doubtful; see the notes after them.", "structure": {"cell": {"a": 9.444, "b": 11.756, "c": 12.396, "alpha": 78.83, "beta": 71.4, "gamma": 87.04}, "sites": [["Mn", "2i", 0.0846, 0.2509, 0.2274], ["Mn", "2i", 0.094, 0.2512, 0.7217], ["Mo", "2i", 0.0989, 0.7492, 0.9791], ["Mo", "2i", 0.1042, 0.7503, 0.475], ["Mo", "2i", 0.4935, 0.2492, 0.1255], ["Mo", "2i", 0.496, 0.2449, 0.6225], ["Cl", "2i", 0.0855, 0.1337, 0.9051], ["Cl", "2i", 0.0881, 0.1319, 0.4147], ["Cl", "2i", 0.0898, 0.8679, 0.2882], ["Cl", "2i", 0.092, 0.3679, 0.5438], ["Cl", "2i", 0.0938, 0.3697, 0.037], ["Cl", "2i", 0.0974, 0.6257, 0.1613], ["Cl", "2i", 0.0984, 0.6258, 0.6574], ["Cl", "2i", 0.0998, 0.8753, 0.7978], ["Cl", "2i", 0.2921, 0.3626, 0.7257], ["Cl", "2i", 0.3021, 0.631, 0.8707], ["Cl", "2i", 0.3052, 0.8757, 0.4794], ["Cl", "2i", 0.3075, 0.1293, 0.1177], ["Cl", "2i", 0.3081, 0.123, 0.6156], ["Cl", "2i", 0.3079, 0.6298, 0.3677], ["Cl", "2i", 0.3099, 0.8694, 0.9815], ["Cl", "2i", 0.3148, 0.3701, 0.2255], ["Cl", "2i", 0.4919, 0.8613, 0.7082], ["Cl", "2i", 0.4955, 0.6387, 0.0478], ["Cl", "2i", 0.4974, 0.6375, 0.5513], ["Cl", "2i", 0.4968, 0.8631, 0.2012]], "relaxed_in": "r²SCAN+U+rVV10 (U = 1.7 eV on Mn and 2.7 eV on Mo)", "before_relaxation": {"source": "a guess, made by putting other elements into another crystal's structure, and relaxing or resizing it with learned potentials", "space_group": "C2/c", "cell": {"a": 6.302, "b": 17.072, "c": 12.639, "beta": 99.7}, "sites": [["Mn", "4e", 0, 0.052, 0.25], ["Mo", "4e", 0, 0.2683, 0.25], ["Mo", "4e", 0, 0.4361, 0.25], ["Cl", "8f", 0.102, 0.1616, 0.1372], ["Cl", "8f", 0.1213, 0.3514, 0.1225], ["Cl", "8f", 0.1243, 0.4593, 0.6434], ["Cl", "8f", 0.1519, 0.0521, 0.6392], ["Cl", "8f", 0.1677, 0.2395, 0.6499]]}}, "values": {"formation_energy_eV_per_atom": -1.182, "energy_above_hull_meV_per_atom": 15, "band_gap_eV": 0.16, "gap_is_direct": false, "least_direct_gap_eV": 0.21, "density_g_per_cm3": 3.12, "volume_Å3_per_atom": 24.61, "magnetic_order": "ferrimagnetic", "kind_of_order_is_decided_in_this_method": true, "net_moment_μB_per_formula_unit": 1.0, "dimensions_of_bonding": 2, "is_polar": false, "nearest_neighbours_Å": {"Mo–Cl": 2.25, "Mn–Cl": 2.33}, "neighbours": {"Mn1": "6 Cl at 2.47 to 2.64 Å [MnCl₆ octahedron, angles 79 to 97°]", "Mn2": "6 Cl at 2.33 to 2.62 Å [MnCl₆ octahedron, uneven bonds, angles 84 to 93°]", "Mo1 and Mo2": "6 Cl at 2.43 to 2.51 Å [MoCl₆ octahedron, angles 84 to 93°]", "Mo3": "6 Cl at 2.25 to 2.46 Å [MoCl₆ octahedron]", "Mo4": "6 Cl at 2.31 to 2.47 Å [MoCl₆ octahedron]", "Cl1, Cl2, Cl3, Cl4, Cl5, Cl6, Cl7, Cl8 and Cl9": "1 Mn at 2.33 to 2.52 Å and 1 Mo at 2.43 to 2.50 Å (Mn–Cl–Mo 91 to 96°)", "Cl10, Cl11, Cl14 and Cl15": "2 Mo at 2.46 to 2.51 Å (92 to 95° apart)", "Cl12, Cl13 and Cl16": "1 Mo at 2.35 to 2.37 Å and 1 Mn at 2.62 to 2.64 Å (Mo–Cl–Mn 92 to 94°)", "Cl17, Cl18, Cl19 and Cl20": "1 Mo at 2.25 to 2.32 Å"}, "shortest_distances_of_other_pairs_Å": {"Mn–Mo": 3.52, "Mo–Mo": 3.58}, "lowest_mixture_of_other_formulas": [{"formula": "MoCl3", "space_group": "C2/m", "share_of_atoms": 0.462, "formation_energy_eV_per_atom": -1.308, "structure_is_from": "the Materials Project"}, {"formula": "MnCl3", "space_group": "P-1", "share_of_atoms": 0.308, "formation_energy_eV_per_atom": -1.253, "structure_is_by_analogy": true}, {"formula": "MoCl5", "space_group": "P-1", "share_of_atoms": 0.231, "formation_energy_eV_per_atom": -0.9, "structure_is_from": "the Materials Project"}], "energy_above_that_mixture_meV_per_atom": 15}, "notes_on_the_results": {"notes": ["The crystal's relaxation began in space group C2/c with 26 atoms in the primitive cell, and didn't keep that symmetry.", "Through its 6 Cl, each Mn shares edges with 3 Mo. Through their 6 Cl, Mo1 and Mo2 each share edges with 2 Mn and 1 Mo. Through their 6 Cl, Mo3 and Mo4 each share edges with 1 Mn and 1 Mo.", "The strongest bonds, judged by their lengths, form layers, and the shortest contact between those is Cl–Cl at 3.52 Å.", "Another structure of this formula, one built by analogy with a form of CoW₂Cl₁₀, in space group C2/c, lies 3 meV per atom above the crystal, which counts as a tie, and has nearly the same volume.", "Occupations of the d shells' natural orbitals, out of 1 for each spin, with U = 1.7 eV on Mn and 2.7 eV on Mo: Mn2, majority 1.00 × 3, 0.99, 0.71 and minority 0.20, 0.14, 0.05 × 2, 0.04; Mn1, majority 1.00 × 3, 0.99 × 2 and minority 0.11, 0.09, 0.03 × 2, 0.02; Mo4, majority 0.97, 0.95, 0.47, 0.39, 0.38 and minority 0.40, 0.35, 0.23, 0.18, 0.11; Mo3, majority 0.98, 0.50, 0.49, 0.43 × 2 and minority 0.44, 0.41, 0.29, 0.27, 0.17. Other sites are left out.", "The electrons with a U may settle in several states, and this is the lowest that a search found in this cell. The orbitals with a U have less symmetry than the starting structure, and the atoms were free to follow.", "The band gap runs from the top of the valence bands at a point near k = (0.29, 0.13, 0.12) in the minority spin to the bottom of the conduction bands at the zone-boundary point k = (0.5, 0.5, 0.5) in the other. At their nearest, the two edges' k-points lie 0.27 Å⁻¹ apart. The least direct gap within one spin lies at a point near k = (−0.41, 0.22, 0.29). Here k is in the reciprocal axes of the conventional cell.", "A U works against bonds between atoms of Mo or W, and favours moments in their place. In our tests the U stretched the Mo–Mo pairs of four halides 0.6 to 0.7 Å beyond their measured lengths, which r²SCAN alone missed by 0.2 to 0.3. It stretched two other crystals' by 0.2, and left several as they were. In this crystal, atoms of Mo or W have moments, and their polyhedra share edges or faces. Not all such neighbours really bond. But if these do, their moments, their couplings and the gap may be false, and a form with shorter bonds may be more stable.", "The gap in r²SCAN+U+rVV10 may be too narrow, but a U on Mo or W can also open a gap in a crystal that is really a metal."]}, "run_times": {"relaxation_and_ground_state": ["The learned potential PET-OMat, first guess at the structure, which DFT may not use (26 atoms): 11 s on 4 vCPUs (AMD EPYC).", "r²SCAN+U+rVV10 single point, 92 runs (spin-polarised): from 13 s (26 atoms, 18 k-points) to 5.9 min (52 atoms, 24 k-points, light settings) on 16 vCPUs, summing to 1.9 h.", "r²SCAN+U+rVV10 search for the lowest filling of the orbitals (26 atoms, 5 k-points, spin-polarised, light settings): 16 min on 4 vCPUs (Intel Xeon).", "r²SCAN+U+rVV10 search for the lowest filling of the orbitals, 2 runs (spin-polarised, light settings): 64 s (52 atoms, 4 k-points) and 7.3 min (26 atoms, 6 k-points) on 16 vCPUs (Intel Xeon).", "r²SCAN+U+rVV10 relaxation, 27 runs (spin-polarised): from 89 s (26 atoms, 72 k-points, 2 steps) to 27 min (52 atoms, 36 k-points, 21 steps) on 16 vCPUs, summing to 2.9 h.", "r²SCAN+U+rVV10 single point, 10 runs (spin-polarised, light settings): from 51 s to 6.9 min (both of those: 26 atoms, 45 k-points) on 16 vCPUs (Intel Xeon), summing to 38 min.", "r²SCAN+U+rVV10 single point, 2 runs (52 atoms, 20 k-points, spin-polarised, light settings): 8.0 to 14 min each on 32 vCPUs (Intel Xeon).", "r²SCAN+U+rVV10 single point with band energies, 2 runs (52 atoms, 96 k-points, spin-polarised): 7.3 min (bands at 85 k-points) and 11 min (bands at 69 k-points) on 16 vCPUs (Intel Xeon).", "Together these used 108 vCPU-hours."]}}